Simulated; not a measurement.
{"formula": "CuSiO3·H2O", "space_group": "R-3", "property": "the elastic constants, and the bulk, shear and Young's moduli", "method": {"name": "small strains, starting from the crystal as relaxed in vdW-DF3-opt2", "program": "VASP 6.6.1", "run_in": "vdW-DF3-opt2", "as_run": ["VASP strained the relaxed crystal, in vdW-DF3-opt2."], "in_general": "The cell is strained slightly along each independent direction, its atoms are relaxed, and the elastic constants are read from the stresses, in the ground state's own method and magnetic order. The moduli are Hill's means for a dense polycrystal at 0 K. They say how a perfect crystal gives at first, and nothing of when it yields or breaks. Our DFT code, VASP or ABINIT gives the forces and stresses, and our own scripts fit the constants to them. Outside our DFT code they also relax the atoms, and they correct VASP's stress for its cutoff."}, "notes": ["VASP strained the relaxed crystal, in vdW-DF3-opt2."], "values": {"bulk_modulus_in_GPa": 92, "shear_modulus_in_GPa": 40, "Young's_modulus_in_GPa": 104}, "structure": {"cell": {"a": 14.635, "c": 7.78}, "sites": [["Cu", "18f", 0.0025, 0.4051, 0.4336], ["H", "18f", 0.0266, 0.1507, 0.9594], ["H", "18f", 0.0622, 0.8886, 0.1923], ["Si", "18f", 0.0421, 0.8246, 0.5419], ["O", "18f", 0.021, 0.7193, 0.4354], ["O", "18f", 0.047, 0.8659, 0.0712], ["O", "18f", 0.0659, 0.5577, 0.3838], ["O", "18f", 0.0714, 0.1806, 0.4154]], "relaxed_in": "vdW-DF3-opt2", "starting_structure": "a measured one from the Crystallography Open Database"}, "notes_on_the_results": {"notes": ["Elastic constants in GPa (atoms relaxed under strains of about 1%, x along a and y in the plane of a and b, averaged over magnetic domains): C₁₁ = 148, C₁₂ = 69.4, C₁₃ = 58.3, C₃₃ = 161, C₄₄ = 39.0, C₁₄ = 11.0, C₁₅ = 5.0.", "A polycrystal, by Hill's mean: bulk modulus 92.0 GPa, shear modulus 39.5 GPa, Young's modulus 104 GPa, Poisson's ratio 0.31."]}, "run_times": {"this_calculation": ["The learned potential PET-OMat, finite-difference Hessian to precondition DFT's relaxation, 13 runs (48 atoms): 37 to 43 s each on 4 vCPUs (AMD EPYC), summing to 8.8 min.", "VASP, vdW-DF3-opt2 relaxation in a fixed cell for the elastic constants, 13 runs (48 atoms, 150 k-points, spin-polarised): from 84 min to 3.5 h (both of those: 3 steps) on 32 vCPUs, summing to 28 h.", "VASP, vdW-DF3-opt2 single point for the elastic constants (48 atoms, 150 k-points, spin-polarised): 72 min on 32 vCPUs (AMD EPYC).", "Together these used 944 vCPU-hours."]}}